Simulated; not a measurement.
{"formula": "YAg2Zn4", "space_group": "I4/mmm", "property": "electric field gradients and quadrupole couplings", "method": {"name": "r²SCAN", "program": "dft", "known_error": "In our tests on 74 crystals, 83 quadrupole couplings of various elements lay typically 10% from the measured ones, and within 25% four times in five, though small ones can be far off."}, "notes": ["The gradients are for atoms at rest. Vzz is the tensor's principal value of largest size. A coupling is the size of eQVzz/h, for the isotope's tabulated quadrupole moment Q (Stone, IAEA, INDC(NDS)-0833, 2021)."], "caution": "Some of these results are doubtful; see the notes after them.", "structure": {"cell": {"a": 6.688, "c": 5.351}, "sites": [["Y", "2a", 0, 0, 0], ["Ag", "4d", 0, 0.5, 0.25], ["Zn", "8h", 0.3114, 0.3114, 0]], "relaxed_in": "r²SCAN", "starting_structure": "a calculated one from the Alexandria database"}, "values": {"sites": {"Y": {"Vzz_1e21_V_per_m2": 0.86, "asymmetry": 0.0}, "Ag": {"Vzz_1e21_V_per_m2": -4.01, "asymmetry": 0.0}, "Zn": {"Vzz_1e21_V_per_m2": -2.15, "asymmetry": 0.81, "Vzz_axis": "at right angles to c", "isotope": "67Zn", "quadrupole_coupling_size_MHz": 6.35, "highest_NQR_line_MHz": 1.73}}}, "ground_state": {"method": "r²SCAN", "program": "dft", "energy_above_hull_meV_per_atom": 46, "magnetic_order": "none"}, "notes_on_the_results": {"notes": ["At Y and Ag, a coarser mesh of k-points may change the gradient by up to a quarter, or by 0.04 × 10²¹ V/m² where it is small.", "Where the asymmetry is near 1, Vzz's sign and axis say little."]}, "run_times": {"this_property": ["r²SCAN single point with electric field gradients (7 atoms, 15×15×15 k-mesh): 13 s on 16 vCPUs (AMD EPYC).", "r²SCAN single point with electric field gradients (7 atoms, 1,536 k-points): 21 s on 4 vCPUs (AMD EPYC).", "Together these used 4.9 vCPU-minutes."]}}